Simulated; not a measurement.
{"formula": "Ra5GeBr5", "space_group": "C2/m", "property": "electric field gradients and quadrupole couplings", "method": {"name": "r²SCAN+rVV10", "program": "dft", "known_error": "In our tests on 74 crystals, 83 quadrupole couplings of various elements lay typically 10% from the measured ones, and within 25% four times in five, though small ones can be far off."}, "notes": ["The gradients are for atoms at rest. Vzz is the tensor's principal value of largest size. A coupling is the size of eQVzz/h, for the isotope's tabulated quadrupole moment Q (Stone, IAEA, INDC(NDS)-0833, 2021). A site's number counts its element's sites in the structure's order.", "The values leave out spin–orbit coupling.", "The remaining notes are on the crystal's structure and ground state.", "Nearly all the compounds of Ra from which the hull is built are copies of like elements' compounds, so a missing competing phase is likelier than usual."], "caution": "Some of these results are doubtful; see the notes after them.", "structure": {"cell": {"a": 15.395, "b": 6.832, "c": 9.7, "beta": 108.44}, "sites": [["Ra", "2a", 0, 0, 0], ["Ra", "4i", 0.3433, 0, 0.6783], ["Ra", "4i", 0.3426, 0, 0.1634], ["Ge", "2b", 0, 0.5, 0], ["Br", "2d", 0, 0.5, 0.5], ["Br", "4i", 0.1717, 0, 0.3388], ["Br", "4i", 0.1698, 0, 0.8307]], "relaxed_in": "r²SCAN+rVV10", "starting_structure": "a guess, made by putting other elements into another crystal's structure, with its cell estimated from like compounds, by learned potentials and a fit to DFT's volumes"}, "values": {"sites": {"Ra1": {"Vzz_1e21_V_per_m2": -42.9, "asymmetry": 0.02}, "Ra2": {"Vzz_1e21_V_per_m2": -13.7, "asymmetry": 0.13}, "Ra3": {"Vzz_1e21_V_per_m2": -13.5, "asymmetry": 0.08}, "Ge": {"Vzz_1e21_V_per_m2": -2.31, "asymmetry": 0.99, "isotope": "73Ge", "quadrupole_coupling_size_MHz": 10.9, "highest_NQR_line_MHz": 1.67}, "Br1": {"Vzz_1e21_V_per_m2": -5.52, "asymmetry": 0.22, "Vzz_axis": "along b", "isotope": "79Br", "quadrupole_coupling_size_MHz": 41.2, "highest_NQR_line_MHz": 20.8}, "Br2": {"Vzz_1e21_V_per_m2": -2.1, "asymmetry": 0.65, "Vzz_axis": "towards a neighbouring Ra", "isotope": "79Br", "quadrupole_coupling_size_MHz": 15.6, "highest_NQR_line_MHz": 8.35}, "Br3": {"Vzz_1e21_V_per_m2": -2.37, "asymmetry": 0.64, "Vzz_axis": "at 88° to its shortest bond (to Ra)", "isotope": "79Br", "quadrupole_coupling_size_MHz": 17.7, "highest_NQR_line_MHz": 9.43}}}, "ground_state": {"method": "r²SCAN+rVV10", "program": "dft", "energy_above_hull_meV_per_atom": 71, "magnetic_order": "none"}, "notes_on_the_results": {"notes": ["By Löwdin's projections, Br1's p orbital along the axis of Vzz holds 1.86 electrons, and the two across it 1.78 each on average; Br2's p orbital along the axis of Vzz holds 1.82 electrons, and the two across it 1.79 each on average; Br3's p orbital along the axis of Vzz holds 1.81 electrons, and the two across it 1.78 each on average. These counts move charge from anions to cations, so they compare only between sites with like neighbours, and to about 0.03 electron. In our tests an imbalance of under 0.2 electron followed the gradient poorly.", "At Ra1, Ra2, Ra3 and Ge, a coarser mesh of k-points may change the gradient by up to a quarter, or by 0.04 × 10²¹ V/m² where it is small.", "We haven't compared a gradient at Ra1, Ra2 and Ra3 with measurement, so the known error doesn't cover it.", "Where the asymmetry is near 1, Vzz's sign and axis say little."]}, "run_times": {"this_property": ["r²SCAN+rVV10 single point with electric field gradients, 2 runs (11 atoms): 34 s (200 k-points) and 75 s (480 k-points) on 16 vCPUs (Intel Xeon).", "r²SCAN+rVV10 single point (11 atoms, 200 k-points): 53 s on 16 vCPUs (Intel Xeon).", "Together these used 43 vCPU-minutes."]}}